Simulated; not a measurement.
{"formula": "Ag6Au2Se3S", "space_group": "C2", "property": "refractive index and optical absorption", "method": {"name": "r²SCAN by independent particles, moved to HSE06's gap, without excitons, local fields, phonons or spin–orbit coupling", "program": "dft", "known_error": "In our tests on 54 crystals with direct gaps over 1.2 eV, it missed the refractive index measured below the gap by 3% on average, while Abbe numbers were about a quarter too high, and absorption near the edge was often only half the measured."}, "notes": ["The onsets share the error of HSE06's gap. In our tests on 80 compounds of Cu or Ag, HSE06 missed the measured gap by 0.35 eV on average, and was usually too narrow.", "The remaining notes are on the crystal's structure and ground state.", "r²SCAN puts Cu's and Ag's filled d levels too high, so such a compound's gap is typically 0.6 to 1.1 eV too narrow, and can close."], "caution": "Some of these results are doubtful; see the notes after them.", "structure": {"cell": {"a": 14.075, "b": 9.965, "c": 9.977, "beta": 134.9}, "sites": [["Ag", "2a", 0, 0.0056, 0], ["Ag", "2a", 0, 0.5, 0], ["Ag", "2b", 0, 0.2479, 0.5], ["Ag", "2b", 0, 0.7417, 0.5], ["Ag", "4c", 0.1289, 0.1195, 0.3822], ["Ag", "4c", 0.1297, 0.6216, 0.8708], ["Ag", "4c", 0.2485, 0.3627, 0.3698], ["Ag", "4c", 0.2478, 0.8713, 0.128], ["Au", "4c", 0.1234, 0.745, 0.2478], ["Au", "4c", 0.1263, 0.4953, 0.4998], ["Se", "4c", 0.0184, 0.3521, 0.7859], ["Se", "4c", 0.0187, 0.888, 0.7496], ["Se", "4c", 0.2339, 0.1004, 0.7538], ["S", "4c", 0.2353, 0.13, 0.2258]], "relaxed_in": "r²SCAN", "starting_structure": "a calculated one from the Materials Project"}, "values": {"refractive_index_at_long_wavelengths": 3.31, "electronic_permittivity": 11.0, "refractive_index_at_589_nm": 3.37, "refractive_index_at_589_nm_by_polarisation": {"along b": 3.33, "nearly perpendicular to the ab plane": 3.36, "at 4° from a": 3.41}, "birefringence_at_long_wavelengths": 0.024, "birefringence_at_589_nm": 0.079, "abbe_number": null, "onset_of_direct_absorption_at_1_per_μm_eV": 1.07, "onset_above_band_gap_eV": 0.16, "onset_of_direct_absorption_at_10_per_μm_eV": 1.65, "direct_absorption_at_589_nm_per_μm": 21, "efficiency_of_an_ideal_solar_cell_0.5_μm_thick_by_direct_absorption_percent": 26.3}, "ground_state": {"method": "r²SCAN", "program": "dft", "energy_above_hull_meV_per_atom": 3, "magnetic_order": "none"}, "notes_on_the_results": {"notes": ["Every transition is moved up by 0.48 eV, which makes the least direct gap 0.91 eV, as in HSE06. That is also its band gap.", "The transition across r²SCAN's least direct gap, at Γ, is weak: its Kane energy 2|p|²/m is 0.07 eV, as a mean over polarisations. That is summed over the 2 transitions within about 0.03 eV of the lowest. The first transition at that point whose mean Kane energy is 1 eV or more lies 0.34 eV higher.", "The polarisations' onsets lie close together: their spread, from where one reaches 1 per μm to where all do, is 0.05 eV.", "Up to 8 eV, the mean ε₂, smoothed by 0.1 eV, has peaks of 6.4 at 2.0 eV and 13 at 3.5 eV.", "Light of 589 nm lies above the direct gap, so the index there is the real part of a complex one, which we haven't tested and which can change fast with the wavelength. The mean index doesn't rise from 656 nm to 486, where it is 3.63 and 3.38, so it has no Abbe number.", "Sunlight (AM1.5G) offers 52.1 mA/cm² above the band gap of 0.91 eV, of which a film 500 nm thick on a mirror, with no reflection at its front, absorbs 46.2. With only the radiative loss of a perfect absorber with that gap, a film's efficiency would be 26.3%. That is as uncertain as the absorption near the edge.", "The shift exceeds the gap that it corrects, so the strength of the absorption near the edge is uncertain. If p, d or f levels of Au form a band edge, spin–orbit coupling mixes them, which can brighten a weak or forbidden transition, though not one that parity forbids.", "The remaining notes are on the crystal's structure and ground state.", "The ground state's band edges weren't searched for again with spin–orbit coupling, so its gap with that may be too wide."]}, "run_times": {"this_property": ["HSE06 single point with band energies (24 atoms, 32 k-points, bands at 3 k-points): 96 s on 32 vCPUs (AMD EPYC).", "HSE06 single point (24 atoms, 32 k-points): 63 s on 32 vCPUs (AMD EPYC).", "r²SCAN single point with independent-particle optics (24 atoms, 4×4×4 k-mesh, 301 bands, k·p interpolation between the k-points): 1.8 min on 16 vCPUs (AMD EPYC).", "r²SCAN single point with independent-particle optics (24 atoms, 4×4×4 k-mesh, 1 k-point for the optics, 30 empty bands): 48 s on 16 vCPUs (AMD EPYC).", "Together these used 2.1 vCPU-hours."]}}